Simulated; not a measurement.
{"fragment": "HCl", "formula": "HCl", "face": "δ-Ni₂Si(100)", "about": "Part of a network of reactions for the thermal atomic layer deposition of Ni2Si on itself. The slab was cut from the crystal at rev-vdW-DF2's lattice (a = 5.016, b = 3.715, c = 7.040 Å), and is 6.9 Å thick, with its lowest 44% of atoms held and Ni outermost. In rev-vdW-DF2 it had the lowest surface energy, by only 1 to 3%, of 57 endings of 9 low-index faces that aren't polar, each in its smallest cell, at chemical potentials midway between those of the film's equilibria with its two neighbouring solids. In rev-vdW-DF2's tests of this slab with Cl, CO and an adatom, a finer k-mesh than the energies' moved an energy of adsorption by up to 0.007 eV (0.5%), a wider cell (where the site was the same) by 0.009 eV (0.7%), and more held layers by 0.07 eV (5.0%), where the percentages are of those energies' mean size. The film is taken to be this form of the crystal, though it may grow in another, or be amorphous.", "method": "Plane-wave PAW DFT. rev-vdW-DF2 made the structures and vibrations, from starts that learned potentials proposed, and r²SCAN+rVV10, optB88-vdW and RPBE are single points on those structures. optB88-vdW is close kin to rev-vdW-DF2, so their agreement shows little, and RPBE has no dispersion, so it binds large fragments too weakly. A star marks what is adsorbed. Each fragment is alone in its cell on a clean face, where a film that grows is crowded and rough. Energies are electronic, with no zero-point energy unless they say so. The slab is Ni48Si24, with its lowest 32 atoms held, in a cell of 1.05 nm² by 22.5 Å, with a dipole correction. Its k-mesh is 2×2 shifted for structures and 3×3 for energies, which are extrapolated from a Gaussian smearing of 0.2 eV. Each energy had a search for lower electronic states. rev-vdW-DF2's also tested for a magnet, and the other methods have spin only where it found one. Free molecules and solids were relaxed in rev-vdW-DF2 too, in cells and meshes of their own, and each method has one cutoff for them and the slab. Atoms count as bonded within 1.22 times the sum of their covalent radii plus 0.1 Å, and hollows of different stacking aren't told apart. Wavenumbers are with the slab held still, so by the reduced mass the stretch of a bond to one of its atoms is too low, by up to about half where that atom is much the lighter.", "search": "The learned potential PET-MAD relaxed 32 starts, which were made by docking it at random sites. It then tried 16 changes to the lowest. Another learned potential relaxed 48 more starts. DFT relaxed 5 of the proposed structures.", "known_errors": ["Against 9 binding energies of H, O and small molecules on Ru, Rh and Ir, derived from measurements, the mean absolute error was 0.33 eV (29% of the mean size) in rev-vdW-DF2, 0.49 (43%) in r²SCAN+rVV10, 0.33 (29%) in optB88-vdW and 0.29 (25%) in RPBE. In rev-vdW-DF2, all of them were too strong. RPBE's error is mostly that of NH₃ and two alkanes, which it binds too weakly or not at all. In rev-vdW-DF2, 7 differences between them of over 0.2 eV (0.61 on average) were 25% off, and 100% had the right sign. So rev-vdW-DF2 missed our pass mark (0.2 eV and 25%, with differences under 50% off and 85% right in sign). Trends between faces are barely tested. No measured case had a halogen, a precursor or a large ligand, or was on Mo or a compound.", "A random 75 early fragments were searched again, about three times as hard and from another seed. In rev-vdW-DF2 that found a state over 0.1 eV lower (3% of a mean formation energy) in 6 of them, by at most 0.8 eV. The larger ones among them had had about 50 to 65 starts on PET-MAD, where later ones have 112."], "first_starts_that_became_something_else_on_PET-MAD": {"Cl* + H*": 11}, "adsorption_energy_eV": {"reaction": "HCl(g) → HCl*", "rev-vdW-DF2": -0.49, "r²SCAN+rVV10": -0.6, "optB88-vdW": -0.49, "RPBE": -0.12, "range": "0.48 eV, 113% of their mean size (0.11 eV without RPBE)", "signs": "agree"}, "desorption": {"about": "Whole, by detailed balance with an ideal gas, assuming that every collision sticks with no barrier, on 15 sites a nm². It may react sooner. The adsorbate's atoms vibrate harmonically on a rigid slab, with imaginary modes and those under 50 cm⁻¹ raised to that, which understates the entropy of what is loosely bound.", "°C": [200, 300, 400], "rev-vdW-DF2_zero_point_change_on_adsorbing_eV": 0.04, "free_energy_of_adsorption_at_10_Pa_eV": {"rev-vdW-DF2": [0.5, 0.7, 0.89], "r²SCAN+rVV10": [0.39, 0.59, 0.78], "optB88-vdW": [0.51, 0.7, 0.89], "RPBE": [0.87, 1.07, 1.26]}, "log10_rate_constant_per_s": {"rev-vdW-DF2": [9.5, 10.2, 10.7], "r²SCAN+rVV10": [8.3, 9.2, 9.9], "optB88-vdW": [9.5, 10.2, 10.7], "RPBE": [13.4, 13.5, 13.5], "range": [5.1, 4.3, 3.6], "range_without_RPBE": [1.2, 1.0, 0.8]}}, "in_rev-vdW-DF2": {"bonded": "Cl to 1 Ni", "bonds_to_the_slab_Å": {"Cl1–Ni(s)": [2.33]}, "own_bonds_Å": {"Cl1–H2": 1.3}, "bader_charge_e": 0.05, "bader_charges_e": {"Cl1": -0.25, "H2": 0.29}, "work_function_eV": {"clean": 4.95, "with_it": 4.4}, "d_band_centre_of_the_bonded_atoms_when_clean_eV": -1.33, "largest_move_of_a_slab_atom_Å": 0.08, "wavenumbers_cm-1": "45 47 111 153 406 2747", "structure_Å": "Cl1 0.00 0.00 2.40; H2 0.87 0.93 2.67; Ni(s) 0.01 0.03 0.08"}, "doubts": ["Some of these results are doubtful; see the notes after them."], "notes_on_the_results": {"doubts": ["In DFT 1 of its 5 starts didn't stay whole, and the lowest of those became Cl* + H*, so this minimum may be a high and short-lived one, whose energy is no guide to how strongly the face binds it."]}, "run_times": ["a search for a fragment's poses with the learned potential PET-MAD (74 atoms): 149 s on 16 vCPUs (AMD EPYC).", "relaxations with a learned potential, and not DFT (74 atoms): 8 s on one shared H100.", "rev-vdW-DF2 relaxation of a slab, 6 runs (72 to 74 atoms): 23 to 269 s each on 16 vCPUs (AMD EPYC).", "rev-vdW-DF2 single point on a slab, with a search for lower electronic states, 3 runs (72 to 74 atoms): 21 to 200 s each on 16 vCPUs (AMD EPYC).", "r²SCAN+rVV10 single point on a slab, with a search for lower electronic states, 2 runs (72 to 74 atoms): 89 to 107 s each on 16 vCPUs (AMD EPYC).", "optB88-vdW single point on a slab, with a search for lower electronic states, 2 runs (72 to 74 atoms): 31 to 32 s each on 16 vCPUs (AMD EPYC).", "RPBE single point on a slab, with a search for lower electronic states, 2 runs (72 to 74 atoms): 26 to 37 s each on 16 vCPUs (AMD EPYC).", "rev-vdW-DF2 force constants of an adsorbate by finite differences in the DFT code (74 atoms): 150 s on 16 vCPUs (AMD EPYC)."]}